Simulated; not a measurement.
{"formula": "CaF2", "space_group": "Fm-3m", "property": "refractive index and optical absorption", "method": {"name": "r²SCAN by independent particles, moved to HSE06's gap, without excitons, local fields, phonons or spin–orbit coupling", "program": "dft", "known_error": "In our tests on 54 crystals with direct gaps over 1.2 eV, it missed the refractive index measured below the gap by 3% on average, while Abbe numbers were about a quarter too high, and absorption near the edge was often only half the measured."}, "notes": ["The onsets rest on HSE06's gap, which is too narrow in such halides, and leave out excitons, which lower a real edge and so take back part of that error. In our tests on five, that gap lay from 1.5 eV under the measured edge of absorption to 0.3 above it.", "The remaining notes are on the crystal's structure and ground state.", "The gap of a halide in r²SCAN is typically 25 to 35% too narrow, by our tests."], "caution": "The crystal's structure or ground state is in some doubt; see the notes after the results.", "structure": {"cell": {"a": 5.439}, "sites": [["Ca", "4a", 0, 0, 0], ["F", "8c", 0.25, 0.25, 0.25]], "relaxed_in": "r²SCAN", "starting_structure": "a measured one from the Crystallography Open Database"}, "values": {"refractive_index_at_long_wavelengths": 1.46, "electronic_permittivity": 2.14, "refractive_index_at_589_nm": 1.47, "abbe_number": 110, "onset_of_direct_absorption_at_1_per_μm_eV": 9.72, "onset_above_band_gap_eV": 0.27, "onset_of_direct_absorption_at_10_per_μm_eV": 10.21, "direct_absorption_at_589_nm_per_μm": 0, "efficiency_of_an_ideal_solar_cell_0.5_μm_thick_by_direct_absorption_percent": 0.0}, "measured": ["The measured optical gap is 11.11 eV, the resonance of the exciton at Γ, at room temperature, by ultraviolet reflectance, on a single crystal, taken here to be of the form with space group Fm-3m (Letz et al., arXiv:cond-mat/0306510, 2003).", "The measured electronic permittivity is 2.05, at 300 K, by infrared reflectivity, on a single crystal (Aleshchenko et al., arXiv:2012.01962, 2020).", "The measured refractive index is 1.429, for light of 1 μm, at 295 K, by minimum-deviation refractometry, on a single crystal (Leviton et al., arXiv:0805.0096, 2008).", "A measured optical gap includes the effect of vibrations, which usually narrow it, by as much as 1 eV in the widest gaps. The exciton's binding lowers it too, and only some calculations include that. It can lie above a calculated one where the gap is indirect or forbidden, or where it is read from a Tauc plot, which depends on the kind of transition that is assumed.", "An index that is measured with visible or near-infrared light lies above its long-wavelength limit, and the more so the nearer the light is to the gap.", "Measured: electronic permittivity 2.04.", "Measured: electronic permittivity 2.05.", "Measured: electronic permittivity 2.05 (fluorite, 300 K, FT-IR reflectivity and transmittance with Lorentz fit).", "Measured: refractive index 1.4339 (fluorite, at 589 nm).", "Measured: refractive index 1.434 (fluorspar, at 589 nm).", "Measured: refractive index 1.43 (mean index)."], "ground_state": {"method": "r²SCAN", "program": "dft", "energy_above_hull_meV_per_atom": 0, "magnetic_order": "none"}, "notes_on_the_results": {"notes": ["Every transition is moved up by 1.43 eV, which makes the least direct gap 9.72 eV, as in HSE06. The band gap in HSE06 is 9.45 eV, and without phonons nothing is absorbed between the two.", "The transition across r²SCAN's least direct gap, at Γ, is allowed: its Kane energy 2|p|²/m is 7.9 eV, as a mean over polarisations. That is summed over the 3 transitions within about 0.03 eV of the lowest.", "Up to 17 eV, the mean ε₂, smoothed, has a peak of 5.0 at 12.6 eV.", "The remaining notes are on the crystal's structure and ground state.", "Only estimates put some other structures of this formula higher, so one may still be lower. They rest partly on a stored DFT result in the DFT code's r²SCAN+rVV10, shifted by a fit to the scale of the DFT code's r²SCAN, and partly on a structure that a learned potential relaxed, and DFT didn't."]}, "run_times": {"this_property": ["HSE06 single point with band energies (3 atoms, 5×5×5 k-mesh, bands at 2 k-points): 4 s on 16 vCPUs (Intel Xeon).", "r²SCAN single point with independent-particle optics, 2 runs (3 atoms, 432 k-points): 5 s (1 k-point for the optics, 13 empty bands) and 10 s (17 empty bands) on 4 vCPUs (Intel Xeon).", "Together these used 2.1 vCPU-minutes."]}}